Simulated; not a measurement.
{"fragment": "Si2H6", "formula": "Si2H6", "covered_by": "PF3*, 2 in the cell, or 1.8 a nm²", "face": "CoSi₂(111)", "about": "Part of a network of reactions for the thermal atomic layer deposition of CoSi2 on itself. The slab was cut from the crystal at rev-vdW-DF2's lattice (a = 5.349 Å), and is 10.7 Å thick, with its lowest 50% of atoms held and Si outermost. In rev-vdW-DF2 it had the lowest surface energy of 18 endings of 9 low-index faces that aren't polar, each in its smallest cell, at chemical potentials midway between those of the film's equilibria with its two neighbouring solids. In rev-vdW-DF2's tests of this slab with Cl, CO and an adatom, a finer k-mesh than the energies' moved an energy of adsorption by up to 0.02 eV (1.6%), a wider cell (where the site was the same) by 0.01 eV (1.2%), and more held layers by 0.09 eV (7.5%), where the percentages are of those energies' mean size.", "method": "Plane-wave PAW DFT in our DFT code. rev-vdW-DF2 made the structures and vibrations, from starts that learned potentials proposed, and r²SCAN+rVV10, optB88-vdW and RPBE are single points on those structures. optB88-vdW is close kin to rev-vdW-DF2, so their agreement shows little. RPBE has no dispersion, so it binds large fragments too weakly, to the slab and to each other. A star marks what is adsorbed. Energies are electronic, with no zero-point energy unless they say so. PET-MAD ran with D3 dispersion. The slab is Co36Si72, with its lowest 54 atoms held, in a cell of 1.12 nm² by 30 Å, with a dipole correction. Its k-mesh is 2×2 shifted for structures and 3×3 shifted for energies, which are extrapolated from a Gaussian smearing of 0.2 eV. Each energy had a search for lower electronic states. rev-vdW-DF2's also tested for a magnet, and the other methods have spin only where it found one. In a bond or a structure the slab's atoms are marked (s) and the layer's (l), and z is from the slab's highest atom under the layer alone. Atoms count as bonded within 1.22 times the sum of their covalent radii plus 0.1 Å, and hollows of different stacking aren't told apart. Wavenumbers are with the slab held still, so by the reduced mass the stretch of a bond to one of its atoms is too low, by up to about half where that atom is much the lighter. The layer is held still too, so the stretch of a heavy atom's bond to one of its light atoms can be several times too low. The layer's copies are spectators, and whatever the equation names is added to them. Every structure has that same count, which stay whole on the slab but are arranged anew, and its energy is taken against the layer alone, as its own search arranged it, which needn't be the lowest way. What is added can squeeze the spectators into the rest of a small cell, which can cost more than on a wide face at this coverage. Only a metal atom that is added, bare or in a complex, may bond to spectators, and not if one of its ligands is their like. Any other bond to one counts as another species, and so as another step. Whether such a layer would form, or last at a process's temperature, isn't tested here.", "the_layer_alone_in_rev-vdW-DF2": {"copies_by_their_bonds": {"P to 1 Co": 2}}, "known_errors": ["Against 9 binding energies of H, O and small molecules on Ru, Rh and Ir, derived from measurements, the mean absolute error was 0.33 eV (29% of the mean size) in rev-vdW-DF2, 0.49 (43%) in r²SCAN+rVV10, 0.33 (29%) in optB88-vdW and 0.29 (25%) in RPBE. In rev-vdW-DF2, all of them were too strong. RPBE's error is mostly that of NH₃ and two alkanes, which it binds too weakly or not at all. In rev-vdW-DF2, 7 differences between them of over 0.2 eV (0.61 on average) were 25% off, and 100% had the right sign. So rev-vdW-DF2 missed our pass mark (0.2 eV and 25%, with differences under 50% off and 85% right in sign). Trends between faces are barely tested. No measured case had a halogen, a precursor or a large ligand, or was on Mo or a compound.", "That check is of clean faces. Among spectators only two values were checked, water's binding among O on Ru and CO's barrier to burning among O on Rh (with 0.44 of a layer, against the measured 0.5), and the mean absolute error was 0.18 eV (20% of the mean size) in rev-vdW-DF2, 0.33 (37%) in r²SCAN+rVV10, 0.18 (21%) in optB88-vdW and 0.27 (30%) in RPBE. These are too few for a pass.", "A lower arrangement may exist. A fragment that is no step's reactant has seldom had such a start.", "Of 161 random states and tops on covered faces, a search twice as long from another seed found one lower by over 0.1 eV for 29 (18%), by 1.12 eV at most, and only a higher one for 25. It found one for 1 of the 2 that had none.", "In 14 random cases with no spin in the narrower cells, VASP's r²SCAN+rVV10 gave the saddles' heights over their two ends within 0.008 eV of this program's on average (1.0% of their mean size), and 0.04 eV at worst."], "search": "The learned potential PET-MAD relaxed 56 starts, and then 32 changes to the lowest. The starts brought the free molecule down onto the layer or into a hole in it, or took its poses from the clean face, so a lower form may lie behind a barrier. Another learned potential relaxed the lowest again. DFT relaxed 5 of the proposed structures.", "reaction": "Si2H6(g) → Si2H6*", "its_energy_eV": {"covered": {"rev-vdW-DF2": -0.42, "r²SCAN+rVV10": -0.4, "optB88-vdW": -0.53, "RPBE": 0.19, "range": "0.72 eV, 187% of their mean size (0.13 eV without RPBE)", "signs": "differ, but only by RPBE's"}, "clean": {"rev-vdW-DF2": -0.35, "r²SCAN+rVV10": -0.33, "optB88-vdW": -0.43, "RPBE": 0.19}}, "rise_from_the_clean_face_eV": {"rev-vdW-DF2": -0.08, "r²SCAN+rVV10": -0.07, "optB88-vdW": -0.11, "RPBE": 0.0, "range": "0.11 eV, of values near zero (0.04 eV without RPBE)", "signs": "too near zero to tell"}, "in_rev-vdW-DF2": {"bonded": "it lies clear of the slab", "bonded_on_the_clean_face": "no bond to the slab", "bonds_to_the_slab_Å": "none, and the nearest contact is 3.12 Å", "own_bonds_Å": {"Si1–H2": 1.49, "Si1–H3": 1.5, "Si1–H4": 1.5, "Si1–Si5": 2.35, "Si5–H6": 1.5, "Si5–H7": 1.5, "Si5–H8": 1.5}, "bader_charge_e": -0.02, "bader_charges_e": {"Si1": 1.94, "H2": -0.64, "H3": -0.66, "H4": -0.64, "Si5": 1.93, "H6": -0.66, "H7": -0.65, "H8": -0.64}, "work_function_eV": {"the_layer_alone": 5.28, "with_it": 5.21}, "wavenumbers_cm-1": "29 32 51 57 78 114 177 357 375 413 589 603 797 875 895 900 912 915 2118 2125 2131 2143 2151 2160", "to_the_nearest_spectators_Å": ["H2–F(l) 2.89", "Si1–F(l) 4.24"], "structure_Å": "Si1 0.00 0.00 3.57; H2 -1.30 -0.73 3.65; H3 -0.03 0.90 2.38; H4 0.15 0.85 4.79; Si5 1.79 -1.52 3.47; H6 1.56 -2.60 2.46; H7 3.06 -0.80 3.11; H8 1.97 -2.16 4.81; F(l) -2.69 -3.03 2.59; F(l) -3.85 1.49 2.59"}, "run_times": ["a search for a fragment's layers with the learned potential PET-MAD (144 atoms): 6,274 s on 16 vCPUs (AMD EPYC).", "anneals by molecular dynamics, and relaxations with a learned potential, and not DFT (116 atoms): 152 s on one shared H100.", "relaxations with a learned potential, and not DFT, 2 runs (116 to 124 atoms): 1 s each on one shared H100.", "rev-vdW-DF2 relaxation of a slab in our DFT code, 8 runs (116 to 124 atoms): 50 to 282 s each on 16 vCPUs (AMD EPYC).", "rev-vdW-DF2 single point on a slab in our DFT code, with a search for lower electronic states, 4 runs (116 to 124 atoms): 32 to 415 s each on 16 vCPUs (AMD EPYC).", "a search for a fragment's poses with the learned potential PET-MAD (116 atoms): 354 s on 16 vCPUs (AMD EPYC).", "a search for a fragment's poses among spectators with the learned potential PET-MAD (124 atoms): 309 s on 16 vCPUs (AMD EPYC).", "r²SCAN+rVV10 single point on a slab in our DFT code, with a search for lower electronic states, 2 runs (116 to 124 atoms): 297 to 388 s each on 16 vCPUs (AMD EPYC, Intel Xeon).", "optB88-vdW single point on a slab in our DFT code, with a search for lower electronic states, 2 runs (116 to 124 atoms): 61 to 91 s each on 16 vCPUs (AMD EPYC, Intel Xeon).", "RPBE single point on a slab in our DFT code, with a search for lower electronic states, 2 runs (116 to 124 atoms): 74 to 133 s each on 16 vCPUs (AMD EPYC, Intel Xeon).", "rev-vdW-DF2 force constants of an adsorbate by finite differences in our DFT code, 2 runs (124 atoms): 471 to 474 s each on 16 vCPUs (AMD EPYC)."]}